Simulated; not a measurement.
{"formula": "Cs3Sn4Cl12", "space_group": "Im-3m", "property": "magnetic ground state among collinear orders", "method": {"name": "r²SCAN+rVV10", "program": "dft", "known_error": "On oxides and halides that come out as metals without a U in our tests, it told rightly whether a magnet has a net moment or is an antiferromagnet in 25 of 44, and gave moments to 32 of 38 that have no magnetic order. Its competing phases and elements may have used any of our builds. Put on one zero, their energies agreed within 0.13 meV per atom in nine of ten, but about one magnetic run in fifty ended in another state."}, "notes": ["The values leave out spin–orbit coupling."], "caution": "Some of these results are doubtful; see the notes after them.", "values": {"magnetic_order": "none", "kind_of_order_is_decided_in_this_method": true, "net_moment_μB_per_formula_unit": 0.0}, "structure": {"cell": {"a": 10.848}, "sites": [["Cs", "6b", 0, 0.5, 0.5], ["Sn", "8c", 0.25, 0.25, 0.25], ["Cl", "24h", 0, 0.2558, 0.2558]], "relaxed_in": "r²SCAN+rVV10", "starting_structure": "a calculated one from the Alexandria database"}, "ground_state": {"method": "r²SCAN+rVV10", "program": "dft", "energy_above_hull_meV_per_atom": 62}, "notes_on_the_results": {"notes": ["No moments survive from a start with parallel spins.", "In our runs, under 1% of the halogen-rich crystals that began from a measured structure were metals without moments. So the real crystal may distort, split its valences or take moments, and have a gap, though HSE06 seldom opened one in such a metal's own structure."]}}